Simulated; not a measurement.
{"subject": "Diffusion of one Au adatom on Rh(111) under 1.5% of biaxial compression", "series": ["Adatoms on Rh(111) under 1.5% of biaxial compression, in which the adatom changes", "Au adatoms on Rh(111), under strain, in which the biaxial strain changes"], "substrate": "The cell has Rh₆₄ and one adatom, in 10.53 × 10.53 Å at 60°, and is 22.1 Å high. It was cut from the fcc crystal (a = 3.780 Å in PBEsol), with close-packed rows along x, and its lowest 32 atoms are held. The clean slab was relaxed in each semilocal method, also from one random shake, which found nothing lower by over 0.02 eV. No other reconstruction was tried, whatever the real face does.", "method": {"PBEsol": "Plane-wave PAW in the DFT code, with a cutoff of 420 eV (the middle of a smooth one), 3 × 3 k-points centred on Γ, Gaussian smearing of 0.15 eV extrapolated to zero, and a dipole correction. Sites and saddles were run without spin, unless a test of each found a lower magnetic state. Each site and saddle is converged to 0.03 eV/Å on DFT's own forces, and each saddle's DFT curvature along its path is negative or nearly zero, unless a doubt says otherwise. Forces had an SCF tolerance of 1e-6 eV an atom, which is looser than the default. Each energy had the default, and the program's search for lower electronic states. In a magnetic slab that search keeps the order of the slab's moments.", "r²SCAN+rVV10": "Converged in the same way at its own lattice constant (+0.2%), with a cutoff of 450 eV. Its points began at PBEsol's, and it had no search of its own for other sites or paths.", "RPBE": "Converged in the same way at its own lattice constant (+1.9%), with a cutoff of 420 eV. Its points began at PBEsol's, and it had no search of its own for other sites or paths.", "search": "The learned potential PET-MAD-S v1.6.0, corrected to this case's 11 PBEsol points, proposed the structures. From 6 unlike places it found 2 sites and traced 2 paths between sites, and 4 exchanges with one surface atom, of which DFT followed the lowest if it came within about 0.6 eV of the hops. Every energy here is DFT's, but which sites a saddle joins, and the stability of each point in other directions, rest on that corrected potential. An exchange that DFT didn't follow can still end far below the adatom's lowest site.", "left_out": "The energies have no zero-point or thermal part, and no spin–orbit coupling. The cell is neutral, and the surface has no defects but those named."}, "known_errors": ["No measurement on a strained, capped, alloyed or partly covered metal was compared. Against 87 measured barriers on flat faces, mostly of metals, r²SCAN+rVV10's median error is 26% (0.08 eV), more often too high than too low, which misses our mark of 20%. Between cases that share an adatom or a substrate and differ by over 0.1 eV, it has the right order in 169 of 186 pairs, with a mean error of 47% of the mean difference. The measurements have errors too, and those of different laboratories sometimes differ severalfold. On the 67 that all three have, the median errors are 25% in r²SCAN+rVV10, 26% in PBEsol and 19% in RPBE.", "Against 26 measured adsorption energies of metal atoms, nearly all on metals, r²SCAN+rVV10's median error is 26% (0.53 eV; always guessing the measured median gives 15%), and it binds too strongly in 21. That misses our mark of 10%.", "A harder search from other starts, begun on another potential, was made for 24 random cases of this sort. It changed none of 31 barriers by over 0.03 eV, and 2 more had a value in only one of the searches. Rearranged structures are only met by chance, and it met one over 0.1 eV below the usual search's lowest in 1 of those cases. In one its lowest site was 1.6 eV (20%) higher.", "In 15 random cases on flat metals, two more layers with a finer k-mesh and more vacuum changed barriers by a mean of 0.01 eV (2% of their mean size) and at most 0.03 eV, and adsorption energies by a mean of 0.04 eV (1% or less of their mean size) and at most 0.14 eV. In 1 case the larger cell gave no barrier. In one more the two cells' lowest sites were unlike structures, 2.8 eV apart.", "In 11 random cases on flat metals, a wider cell changed barriers by a mean of 0.01 eV (3% of their mean size) and at most 0.07 eV, and adsorption energies by a mean of 0.04 eV (1% of their mean size) and at most 0.11 eV. In one more the two cells' lowest sites were unlike structures, 1.1 eV apart."], "meanings": "An adsorption energy is from the clean slab and the free atom, and is negative where the atom binds. A barrier for hopping is the highest saddle on the lowest route that was found from the adatom's lowest site to a copy of it, less that site's energy. A structure counts as rearranged, and not as a site, if an atom of the slab has left its place, or if the adatom lies over 2 Å below where it would touch the slab from above (by covalent radii).", "doubts": ["Some of these results are doubtful; see the notes after them."], "energies_eV": {"barrier for hopping, in the easiest direction": {"PBEsol": 0.131, "r²SCAN+rVV10": 0.125, "RPBE": 0.103}, "adsorption energy": {"PBEsol": -3.321, "r²SCAN+rVV10": -3.431, "RPBE": -2.415}}, "agreement_between_methods": ["The barrier for hopping spans 0.028 eV among these 3 methods, or 23% of their mean size.", "The adsorption energy spans 1.016 eV among these 3 methods, or 33% of their mean size.", "They agree on the sign of each energy that more than one of them gives."], "rates_per_second": {"about": "At 25, 100, 250 and 400 °C, for crossing one copy of that saddle from the site that its barrier counts from, by transition-state theory with no tunnelling or recrossing. Every method takes PBEsol's prefactors, which treat the adatom alone, on a held slab, as a quantum harmonic oscillator. The prefactors haven't been checked against measurements, and an error of 0.1 eV in a barrier changes a rate 49-fold at 25 °C and 5.6-fold at 400 °C.", "hopping, in the easiest direction": {"prefactor": "1.2e12, 1.2e12, 1.2e12, 1.2e12 (from vibrations of 1.5, 1.5 and 3.7 THz at the site, and 1.9 and 3.7 THz across the saddle)", "note": "The barrier is under 3 kT from 250 °C in PBEsol, r²SCAN+rVV10 and RPBE. The motion is then no longer by separate hops, and the rate is only a scale.", "PBEsol": "7.1e9, 2.0e10, 6.3e10, 1.2e11", "r²SCAN+rVV10": "8.9e9, 2.4e10, 7.2e10, 1.3e11", "RPBE": "2.1e10, 4.7e10, 1.2e11, 2.0e11", "fastest_over_slowest": "3, 2.4, 1.9, 1.6"}}, "routes_in_PBEsol": {"barrier for hopping, in the easiest direction": "Routes of this height span the whole plane. On the corrected potential one of them has 2 moves, of 1.5 and 1.5 Å, and advances by (1.3, 2.3) Å."}, "sites_and_saddles_in_PBEsol": {"lowest site": {"place": "an fcc hollow (above no atom of the second layer)", "nearest_neighbours_A": "3 Rh at 2.64", "height_over_the_clean_slab's_outermost_atom_A": 2.15, "most_displaced_atom_of_the_slab": "Rh, by 0.04 Å", "adatom's_Bader_charge_e": -0.14, "adatom's_Hirshfeld_moment_muB": 0.0, "change_in_the_work_function_eV": -0.31, "atoms_around_the_adatom_A": "Au 0.00 0.00 0.00; Rh -1.34 -0.78 -2.14; Rh 1.34 -0.78 -2.14; Rh 0.00 1.55 -2.14; Rh -2.64 1.52 -2.14; Rh 2.64 1.52 -2.14; Rh 0.00 -3.05 -2.14"}, "saddle of the hop": {"energy_over_the_lowest_site_eV": 0.131, "place": "a bridge", "nearest_neighbours_A": "2 Rh at 2.58, 1 Rh at 3.07", "height_over_the_clean_slab's_outermost_atom_A": 2.18, "most_displaced_atom_of_the_slab": "Rh, by 0.05 Å", "adatom's_Bader_charge_e": -0.14, "adatom's_Hirshfeld_moment_muB": 0.0, "change_in_the_work_function_eV": -0.3, "adatom's_rough_share_of_the_motion_along_the_path": 0.98, "atoms_around_the_adatom_A": "Au 0.00 0.00 0.00; Rh 0.63 -1.21 -2.19; Rh -0.73 1.15 -2.19; Rh 1.91 1.10 -2.13; Rh -2.03 -1.17 -2.14; Rh 0.60 3.40 -2.17; Rh 3.25 -1.18 -2.17; Rh -0.72 -3.46 -2.18; Rh -3.36 1.11 -2.18"}, "other site 1": {"energy_over_the_lowest_site_eV": 0.053, "place": "an hcp hollow (above an atom of the second layer)", "nearest_neighbours_A": "3 Rh at 2.65", "height_over_the_clean_slab's_outermost_atom_A": 2.17, "most_displaced_atom_of_the_slab": "Rh, by 0.03 Å", "adatom's_Bader_charge_e": -0.13, "adatom's_Hirshfeld_moment_muB": 0.0, "change_in_the_work_function_eV": -0.31, "atoms_around_the_adatom_A": "Au 0.00 0.00 0.00; Rh 0.00 -1.54 -2.15; Rh -1.34 0.77 -2.15; Rh 1.34 0.77 -2.15; Rh -2.64 -1.52 -2.16; Rh 2.64 -1.52 -2.16; Rh 0.00 3.05 -2.16"}}, "clean_surface": {"work_function_eV": {"PBEsol": 5.33, "r²SCAN+rVV10": 5.27, "RPBE": 4.99}, "top_layer's_d_band_centre_from_the_Fermi_level_eV": {"PBEsol": {"Rh": -1.96}}, "largest_Hirshfeld_moment_of_an_atom_muB": {"PBEsol": 0.0, "r²SCAN+rVV10": 0.38, "RPBE": 0.0}}, "free_atom": {"moment_muB": {"PBEsol": 1.0, "r²SCAN+rVV10": 1.0, "RPBE": 1.0}}, "notes_on_the_results": {"doubts": ["The clean slab is magnetic in r²SCAN+rVV10 (up to 0.38 μB on an atom), but not in PBEsol and RPBE. That magnetism may be an error of the functional, which its values then carry."]}, "run_times": ["r²SCAN+rVV10 relaxation of a bulk metal in the DFT code (1 atoms): 9 s on 8 vCPUs (AMD EPYC).", "r²SCAN+rVV10 relaxation of a clean slab (64 atoms): 1,171 s on 16 vCPUs (AMD EPYC).", "PBEsol relaxation of a bulk metal in the DFT code (1 atoms): 8 s on 8 vCPUs (AMD EPYC).", "PBEsol relaxation of a clean slab, 2 runs (64 atoms): 50 to 258 s each on 16 vCPUs (AMD EPYC).", "search for sites and paths on the learned potential PET-MAD-S v1.6.0 (65 atoms): 249 s on 8 vCPUs (AMD EPYC).", "PBEsol single points that steer the search in the DFT code, 2 runs (65 atoms): 10 to 15 s each on one H100.", "search for sites and paths on the learned potential PET-MAD-S v1.6.0, corrected to the DFT points so far, 2 runs (65 atoms): 202 to 368 s each on 8 vCPUs (AMD EPYC).", "PBEsol points that settle a minimum, and its search for lower states, in the DFT code, 2 runs (65 atoms): 27 to 38 s each on one H100.", "PBEsol points that settle a saddle, and its search for lower states, in the DFT code (65 atoms): 38 s on one H100.", "PBEsol single point of a clean slab, with the search for lower states, in the DFT code (64 atoms): 338 s on 16 vCPUs (AMD EPYC).", "PBEsol states of a free atom in the DFT code (1 atoms): 10 s on 8 vCPUs (AMD EPYC).", "PBEsol single points for the adatom's vibrations in the DFT code, 2 runs (65 atoms): 18 to 22 s each on one H100.", "r²SCAN+rVV10 single point of a clean slab, with the search for lower states, in the DFT code (64 atoms): 376 s on 16 vCPUs (AMD EPYC).", "r²SCAN+rVV10 states of a free atom in the DFT code (1 atoms): 21 s on 8 vCPUs (AMD EPYC).", "r²SCAN+rVV10 points that settle a minimum, and its search for lower states, in the DFT code, 2 runs (65 atoms): 31 to 47 s each on one H100.", "r²SCAN+rVV10 points that settle a saddle, and its search for lower states, in the DFT code (65 atoms): 49 s on one H100.", "RPBE relaxation of a bulk metal in the DFT code (1 atoms): 8 s on 8 vCPUs (AMD EPYC).", "RPBE relaxation of a clean slab, 2 runs (64 atoms): 40 to 307 s each on 16 vCPUs (AMD EPYC, Intel Xeon).", "RPBE single point of a clean slab, with the search for lower states, in the DFT code (64 atoms): 496 s on 16 vCPUs (Intel Xeon).", "RPBE states of a free atom in the DFT code (1 atoms): 9 s on 8 vCPUs (AMD EPYC).", "RPBE points that settle a minimum, and its search for lower states, in the DFT code, 2 runs (65 atoms): 28 to 34 s each on one H100.", "RPBE points that settle a saddle, and its search for lower states, in the DFT code (65 atoms): 29 s on one H100."]}